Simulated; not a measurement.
{"formula": "CsYbP2O7", "space_group": "P2_1/c", "property": "band gap", "method": {"name": "HSE06, without phonons or spin–orbit coupling", "program": "dft", "known_error": "We have no test on such magnets, and in our tests on 44 magnetic insulators of 3d metals HSE06 missed the measured gap by 0.7 eV on average."}, "notes": ["Spin–orbit coupling, which is left out, splits a partly filled f shell, and may change this gap markedly.", "Coordinates of k are in the reciprocal axes of the conventional cell.", "The remaining notes are on the crystal's structure and ground state.", "r²SCAN binds trivalent Yb too weakly, by about 0.6 eV for each Yb atom beyond its usual error, and divalent YbCl₂ by 0.4, in our tests against measurement. It also puts Yb's filled 4f levels too high, which narrows the gap of a compound of divalent Yb or closes it.", "r²SCAN can choose the wrong magnetic order, or give one to a crystal that really has none."], "caution": "The crystal's structure or ground state is in some doubt; see the notes after the results.", "values": {"band_gap_eV": 4.95, "gap_type": "direct", "valence_top_at": "zone-boundary point k = (0.5, 0, 0)", "conduction_bottom_at": "zone-boundary point k = (0.5, 0, 0)", "least_direct_gap_eV": 4.95, "band_gap_with_spin_orbit_eV": null}, "structure": {"cell": {"a": 7.88, "b": 10.805, "c": 8.756, "beta": 104.29}, "sites": [["Cs", "4e", 0.1976, 0.1908, 0.0512], ["Yb", "4e", 0.2369, 0.5997, 0.2545], ["P", "4e", 0.1314, 0.5961, 0.8235], ["P", "4e", 0.4276, 0.6298, 0.6835], ["O", "4e", -0.0021, 0.4974, 0.2704], ["O", "4e", 0.0863, 0.7267, 0.7607], ["O", "4e", 0.1519, 0.5864, 0.9986], ["O", "4e", 0.3193, 0.5597, 0.7933], ["O", "4e", 0.3295, 0.6046, 0.5148], ["O", "4e", 0.3917, 0.0717, 0.7712], ["O", "4e", 0.4378, 0.734, 0.2281]], "relaxed_in": "r²SCAN", "starting_structure": "a measured one from the Crystallography Open Database"}, "ground_state": {"method": "r²SCAN", "program": "dft", "energy_above_hull_meV_per_atom": 0, "band_gap_eV": 0.99, "band_gap_with_spin_orbit_eV": 0.77, "magnetic_order": "ferromagnetic", "kind_of_order_is_decided_in_this_method": false}, "notes_on_the_results": {"notes": ["Both edges belong to the minority spin.", "HSE06 with spin–orbit coupling isn't set up here for magnets. The change that the coupling makes in r²SCAN would leave a gap of 4.74 eV, but what it does to this partly filled shell there needn't hold in HSE06.", "The remaining notes are on the crystal's structure and ground state.", "The magnetic order is undecided, since the lowest states are too close to rank with confidence.", "The ground state's band edges weren't searched for again with spin–orbit coupling, so its gap with that may be too wide."]}, "run_times": {"this_property": ["HSE06 single point with band energies (44 atoms, 12 k-points, bands at 7 k-points, spin-polarised): 66 min on 32 vCPUs (AMD EPYC)."]}}